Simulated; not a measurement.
{"material": "amorphous Hf₆₀Zr₂₈Si₁₂ oxide", "nominal_atomic_percent": {"Hf": 20.0, "O": 66.67, "Si": 4.0, "Zr": 9.33}, "how_its_cells_were_made": "The learned potential PET-MAD-S 1.6 cooled 6 melts of about 100 atoms (starting temperature 4300 to 4500 K) at 94 to 98 K/ps, with its pressure corrected to DFT's, to 45% of their starting temperature, and then to 300 K in a few ps. VASP, in r²SCAN+rVV10 without spin, then relaxed each glass's atoms and volume at 0 K. Springs kept the hot anions from pairing. So fast a quench leaves more disorder than a real glass has, and the composition may really crystallise or unmix.", "cell": "Number 1 of 6. One cell's values scatter about the glass's.", "atoms_in_the_cell": {"Hf": 20, "O": 66, "Si": 4, "Zr": 9}, "structure": {"method": "A learned potential's quench, last relaxed in r²SCAN+rVV10 by our DFT code.", "cubic_cell_side_angstrom": 10.724, "positions_angstrom": {"Hf": [[7.73, 8.36, 3.82], [6.23, 6.06, 1.77], [8.4, 6.7, 10.18], [6.69, 3.4, 6.72], [7.01, 0.6, 4.93], [7.3, 10.4, 9.52], [10.27, 0.53, 8.31], [2.68, 10.21, 1.77], [7.74, 2.86, 2.94], [10.2, 5.25, 1.67], [4.59, 9.5, 6.97], [0.48, 7.94, 3.75], [1.63, 2.67, 2.55], [4.28, 1.53, 9.79], [4.64, 3.08, 2.22], [5.23, 5.85, 9.27], [1.55, 3.67, 10.16], [10.36, 0.29, 3.21], [2.94, 6.5, 0.78], [8.54, 5.43, 4.69]], "O": [[2.97, 2.72, 8.96], [5.18, 0.29, 5.7], [6.29, 9.52, 8.07], [6.84, 7.06, 8.77], [9.58, 0.47, 1.19], [9.92, 4.68, 6.05], [0.04, 3.09, 1.16], [6.72, 8.09, 1.87], [6.33, 4.14, 2.32], [6.11, 10.33, 0.48], [5.85, 1.95, 3.56], [4.55, 6.04, 4.72], [8.71, 1.26, 9.67], [7.71, 9.58, 5.49], [0.34, 9.95, 4.81], [3.36, 1.06, 2.99], [9.64, 4.92, 10.15], [5.78, 7.9, 6.15], [1.46, 7.91, 5.52], [3.85, 0.09, 8.36], [3.28, 3.34, 3.78], [3.09, 0.21, 0.0], [8.82, 9.87, 8.03], [0.53, 1.93, 4.16], [7.52, 3.62, 4.85], [5.48, 3.86, 8.57], [1.04, 4.49, 3.22], [1.11, 0.86, 1.94], [9.3, 6.83, 8.24], [4.47, 5.83, 7.28], [2.38, 2.27, 6.31], [2.14, 4.78, 5.83], [10.26, 7.19, 0.58], [4.04, 5.23, 2.12], [1.32, 5.28, 0.65], [9.38, 9.07, 2.94], [8.37, 8.8, 10.44], [2.92, 10.17, 5.61], [0.4, 9.98, 9.84], [2.42, 8.38, 0.19], [10.4, 1.96, 6.98], [4.75, 3.08, 6.16], [8.34, 2.72, 0.87], [8.24, 6.01, 1.38], [5.44, 2.53, 0.45], [0.22, 1.98, 9.81], [6.21, 1.39, 9.09], [6.84, 5.53, 6.27], [8.11, 3.78, 8.22], [9.16, 4.18, 3.12], [2.88, 2.92, 0.93], [0.93, 9.26, 2.26], [3.32, 8.32, 7.97], [7.42, 1.61, 6.54], [2.06, 6.98, 2.83], [8.71, 7.38, 5.48], [9.98, 6.46, 3.43], [4.92, 6.89, 0.31], [3.26, 5.3, 9.75], [6.58, 10.04, 3.23], [1.04, 9.99, 7.43], [7.03, 6.43, 3.69], [4.33, 9.21, 2.18], [6.7, 5.1, 10.5], [8.62, 1.18, 3.71], [1.06, 4.28, 8.22]], "Si": [[9.74, 1.88, 0.31], [5.42, 6.32, 6.03], [1.47, 9.5, 5.92], [5.88, 9.49, 1.85]], "Zr": [[7.86, 8.19, 7.19], [2.8, 5.41, 3.98], [9.85, 4.9, 8.12], [0.62, 3.17, 5.74], [3.3, 3.99, 7.35], [10.16, 9.12, 0.65], [2.38, 9.53, 9.21], [7.11, 3.08, 9.91], [3.75, 1.51, 5.01]]}}, "density": {"method": "The volume that VASP's r²SCAN+rVV10 gave after the learned potential's quench.", "known_error": "It was 4% from the measured density (root mean square) in 45 oxide glasses and dense films.", "g_per_cm3": 7.48}, "thermal_conductivity": {"method": "Calculated by the harmonic theory of Allen and Feldman, in r²SCAN+rVV10 without spin, by our plane-wave PAW DFT code. That relaxed the cell's atoms again at its volume, to 0.003 eV/Å, and found its force constants by perturbation theory, at 500 eV and Γ. They were interpolated to 4×4×4 wavevectors, with the long-ranged forces of the Born charges. A mode's diffusivity sums its couplings to the others by the heat flux, and we gave that sum's delta function a Gaussian's standard deviation of 1.2 meV, which is four spacings of the lower half of the modes. The modes have Bose–Einstein statistics, and the structure is frozen at every temperature. Anharmonicity, the long free paths of sound waves, any electrons' heat and a film's interfaces are left out.", "known_error": "It usually reads low, and it failed its check on films. For about 55 bulk oxide glasses at room temperature, it gave a median 0.8 of the measured value, and 0.65 to 1.1 for eight in ten. About a quarter of those were measured as diffusivities, which we multiplied by our own heat capacities. For 19 oxide and nitride films the median was 0.8 too, but that range was 0.5 to 1.6, and it predicted the changes between one laboratory's films no better than assuming none. In–Zn and In–Ga–Zn oxides read 0.45 to 0.75, and no oxide of Hf or Zr could be checked. Other temperatures are nearly unchecked, and the cold values can be much lower still, as Si₃N₄'s was at 100 K.", "at_300_k_w_per_m_k": 0.821, "along_x_y_and_z_at_300_k_w_per_m_k": [0.812, 0.811, 0.842], "by_temperature_w_per_m_k": {"100 K": 0.398, "150 K": 0.555, "200 K": 0.673, "250 K": 0.759, "300 K": 0.821, "400 K": 0.9, "500 K": 0.944, "600 K": 0.971}}, "dielectric_response": {"method": "Perturbation theory in r²SCAN+rVV10 by our DFT code, on a shifted 2×2×2 mesh, with the ions' part from the harmonic modes at Γ. One soft mode can dominate that part in a cell.", "known_error": "These weren't themselves checked against measurements. In 356 oxide cells both constants were a median 2% above those of a method in VASP, whose static constant erred by about 25% against measured oxides. That one was 1.6 to 1.8 times too high for five of nine films with much La or Zr, and only 0.4 to 0.6 of the four highest measured constants, those of Nb₂O₅, SrTa₂O₆, LaLuO₃ and a bismuth borate.", "electronic_dielectric_constant": 4.19, "static_dielectric_constant": 18.0, "mean_born_charges_e": {"Hf": 4.97, "O": -2.42, "Si": 3.69, "Zr": 5.07}}, "run_times": ["r²SCAN+rVV10 relaxation, perturbation theory with a field and Allen–Feldman sums in our DFT code (99 atoms): 769 s on 16 vCPUs (AMD EPYC)."]}